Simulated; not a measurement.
{"formula": "BaAu2Sb2", "space_group": "P4/nmm", "property": "optical response and colour of a metal", "method": {"name": "r²SCAN+rVV10", "program": "dft", "known_error": "In our tests on 21 metals, its reflectance near 633 nm missed the measured one by 4 percentage points in the median, but by 19 to 28 in copper, TiN and AuAl₂, and in an earlier test by 38 in VN."}, "notes": ["The spectrum is that of independent particles, without local fields or spin–orbit coupling. The free electrons' damping isn't calculated, but taken as 0.1 eV. The transitions between bands are smeared by 0.1 eV, and their lifetimes, which would smooth peaks and dips, are left out.", "A reflectance is a flat surface's at normal incidence, and the colour is that of its mirror reflection in daylight. They and ε are means over polarisations. The film is free-standing and has that mean ε, and the sunlight is AM1.5G. The sphere is far smaller than the wavelength, and a value for a range is a mean over photon energy.", "r²SCAN+rVV10 puts the filled d bands of Au too high, so any transitions from them begin too low, in a true metal by some tenths of an eV.", "The lowest plasmon is taken as the first energy at which ε₁ rises through zero with an ε₂ under 2, or under 5 if that zero is sharp. The strongest peak of energy loss can lie far higher. Over 8 eV ε₁ often grazes zero, so the plasmon can be many eV wide, and another zero could have counted. Its energy hasn't been tested against measurement."], "values": {"unscreened_plasma_energy_of_free_electrons_eV": 4.37, "least_unscreened_plasma_energy_over_polarisations_eV": 2.71, "polarisation_of_plasmon_and_onset": "across c", "lowest_plasmon_eV": 11.34, "interband_onset_eV": null, "reflectance_percent": {"450 nm": 47, "550 nm": 49, "633 nm": 48, "650 nm": 48}, "permittivity_at_633_nm": {"ε1": 3.0, "ε2": 16}, "interband_ε2": {"0.5 eV": 38, "0.75 eV": 24, "1 eV": 22, "1.25 eV": 14, "1.5 eV": 14, "2 eV": 16, "3 eV": 13, "5 eV": 7.4}, "colour_CIELAB": {"L*": 75, "a*": 0, "b*": 1, "C*": 1}, "sunlight_absorbed_by_an_opaque_piece_percent": 46, "daylight_through_a_10_nm_film_percent": 29, "width_of_hyperbolic_range_eV": 0.0, "absorption_of_a_small_sphere_in_water_um2_per_um3": {"400 to 700 nm": 17, "700 to 1350 nm": 7.7}, "mean_interband_ε2_from_800_to_2500_nm": 21}, "structure": {"origin_choice": 2, "cell": {"a": 4.922, "c": 10.891}, "sites": [["Ba", "2c", 0.25, 0.25, 0.2407], ["Au", "2a", 0.75, 0.25, 0], ["Au", "2c", 0.25, 0.25, 0.6261], ["Sb", "2b", 0.75, 0.25, 0.5], ["Sb", "2c", 0.25, 0.25, 0.8741]], "relaxed_in": "r²SCAN+rVV10", "starting_structure": "a calculated one from the Open Quantum Materials Database"}, "ground_state": {"method": "r²SCAN+rVV10", "program": "dft", "energy_above_hull_meV_per_atom": 0, "magnetic_order": "none"}, "notes_on_the_results": {"notes": ["The free electrons' plasma energy is 4.37 eV (5.0 across c and 2.7 along c). The plasmon is given for light polarised across c, where the crystal conducts best. With the transitions between bands, the lowest plasmon lies at 11.34 eV, where that polarisation's ε₁ rises through zero and ε₂, with the free electrons' part, is 1.1.", "For light polarised across c, the ε₂ of the transitions between bands is already over 1 at 0.3 eV, the lowest energy that is looked at, so no onset is given. A clear window, in which it stays under 1 just above the plasmon, is looked for only where the plasmon lies under 5 eV.", "At 633 nm, by axis, ε is −0.38 + 16i across c and 9.9 + 16i along c. Depending on the polarisation, it reflects 50% across c and 44% along c, a contrast of 6 points.", "The absorption of a small sphere of it in water has no strong, clear peak between 0.5 and 5 eV, but rises to 66 μm² per μm³ by 5 eV. The sphere's plasmon needs ε₁ near −3.5 and a small ε₂.", "From 1.34 eV to 3.18 eV, ε₁ is negative for one polarisation and positive for another, and that is the widest of several such stretches. But to count as hyperbolic it has to be larger in size than ε₂ in both, and no such range is 0.05 eV wide. Within that stretch it comes nearest at 1.38 eV, where ε is −4.2 + 16i across c and 2.2 + 8.8i along c."]}, "run_times": {"this_property": ["r²SCAN+rVV10 single point with independent-particle optics (10 atoms, 256 k-points, 128-point k-mesh for the optics, 163 bands, k·p interpolation between the k-points): 88 s on 4 vCPUs (AMD EPYC)."]}}